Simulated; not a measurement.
{"formula": "Li6CuB4O10", "space_group": "P-1", "property": "orbital make-up of the electronic states", "method": {"name": "r²SCAN+U (U = 3 eV on Cu), with Löwdin's projections of the states", "program": "our DFT code", "known_error": "In our tests on eleven compounds of Cr to Ni, VASP's U, which acts on other orbitals than our DFT code's, gave the d states 1 to 9 points more of the valence edge, in one made the lowest empty state another band's, and moved the d states' centre up by up to 0.4 eV and the anion's p down by up to 0.6 in the five where those were compared, while another choice of orbitals often changes a share by 10 to 60% of itself."}, "notes": ["Our DFT code projects the states on free atoms' orbitals, made orthogonal by Löwdin's method, and our own script averages over energy, so counts and shares are approximate.", "A shell's centre is the mean energy of the middle 80% of its filled states, over all its element's atoms, and its marks are the means around their 10% and 90% points. Its count includes its share of the bonds, so a formally empty shell has one too.", "What a shell has below the lowest energy that is counted, as in the 2s bands of N, O and F, is left out, so its count can be short.", "Energies are from the valence-band top, and states are counted down to −12 eV. A shell may have gaps between its marks, so its centre is a mean and needn't be a level. Weight in a distant band can pull a mark far out, and the centre too.", "The U lowers the filled states of the shell that it acts on and raises the empty ones, so these figures depend on its size.", "The shares of the highest filled and the lowest empty state are means over any states that are degenerate with them. Those within 0.3 eV can differ, since a flatter band nearby can outweigh that state.", "The rest of the states lies in shells that aren't named, such as most elements' outer s, or in no orbital, as between the atoms. Most metals' empty p shells aren't projected on, so their neighbours' counts and shares take in part of that weight.", "The remaining notes are on the crystal's structure and ground state.", "In our tests on ten oxides and oxychlorides of divalent Cu, the gap in r²SCAN with a U missed measured ones by 0.4 eV on average, and was from 1.0 too narrow to 0.4 too wide.", "r²SCAN+U can choose the wrong magnetic order, or give one to a crystal that really has none."], "caution": "The crystal's structure or ground state is in some doubt; see the notes after the results.", "structure": {"cell": {"a": 4.814, "b": 9.209, "c": 13.864, "alpha": 104.07, "beta": 96.19, "gamma": 94.65}, "sites": [["Li", "2i", 0.0453, 0.8042, 0.815], ["Li", "2i", 0.0641, 0.3786, 0.0325], ["Li", "2i", 0.0874, 0.0803, 0.8102], ["Li", "2i", 0.2127, 0.9395, 0.6317], ["Li", "2i", 0.3282, 0.1407, 0.4875], ["Li", "2i", 0.3689, 0.4321, 0.9138], ["Li", "2i", 0.3809, 0.1723, 0.3116], ["Li", "2i", 0.442, 0.5722, 0.6046], ["Li", "2i", 0.4935, 0.4049, 0.1969], ["Cu", "1a", 0, 0, 0], ["Cu", "2i", 0.2971, 0.3156, 0.67], ["B", "2i", 0.0821, 0.452, 0.3318], ["B", "2i", 0.1768, 0.6858, 0.4802], ["B", "2i", 0.2014, 0.658, 0.1835], ["B", "2i", 0.2746, 0.8936, 0.3317], ["B", "2i", 0.4136, 0.7746, 0.9946], ["B", "2i", 0.4616, 0.9992, 0.1475], ["O", "2i", 0.0276, 0.5882, 0.1], ["O", "2i", 0.0556, 0.2536, 0.546], ["O", "2i", 0.1139, 0.7834, 0.2499], ["O", "2i", 0.1621, 0.806, 0.9529], ["O", "2i", 0.1611, 0.024, 0.3571], ["O", "2i", 0.1866, 0.5253, 0.6962], ["O", "2i", 0.1914, 0.0323, 0.1337], ["O", "2i", 0.2208, 0.3416, 0.281], ["O", "2i", 0.2418, 0.5458, 0.4209], ["O", "2i", 0.3506, 0.9258, 0.7729], ["O", "2i", 0.3627, 0.7506, 0.563], ["O", "2i", 0.4374, 0.122, 0.9187], ["O", "2i", 0.4605, 0.6156, 0.2058], ["O", "2i", 0.469, 0.1281, 0.6253], ["O", "2i", 0.4708, 0.3535, 0.0422]], "relaxed_in": "r²SCAN+U (U = 3 eV on Cu)", "starting_structure": "a calculated one from the Materials Project"}, "values": {"filled_shells": {"Cu 3d": {"electrons_per_atom": 9.2, "centre_eV": -3.35, "lower_mark_eV": -5.6, "upper_mark_eV": -1.5}, "B 2p": {"electrons_per_atom": 1.1, "centre_eV": -5.04, "lower_mark_eV": -7.8, "upper_mark_eV": -2.9}, "O 2p": {"electrons_per_atom": 5.1, "centre_eV": -3.28, "lower_mark_eV": -6.7, "upper_mark_eV": -1.2}}, "shares_within_0.3_eV_of_the_valence_band_top_percent": {"O 2p": 77, "Cu 3d": 18, "B 2p": 1, "the rest": 3}, "shares_within_0.3_eV_of_the_conduction_band_bottom_percent": {"Cu 3d": 65, "O 2p": 28, "B 2p": 2, "the rest": 5}, "shares_of_the_highest_filled_state_percent": {"O 2p": 79, "Cu 3d": 17, "B 2p": 1, "the rest": 3}, "shares_of_the_lowest_empty_state_percent": {"Cu 3d": 65, "O 2p": 28, "B 2p": 1, "the rest": 6}, "other_spins_edge_below_the_valence_band_top_eV": 0.79, "other_spins_edge_above_the_conduction_band_bottom_eV": 2.58, "top_and_bottom_have_opposite_spins": true}, "ground_state": {"method": "r²SCAN+U", "program": "our DFT code", "energy_above_hull_meV_per_atom": 8, "magnetic_order": "ferromagnetic", "kind_of_order_is_decided_in_this_method": false}, "notes_on_the_results": {"notes": ["The remaining notes are on the crystal's structure and ground state.", "The magnetic order is undecided, since the lowest states are too close to rank with confidence.", "The electrons with a U may settle in several states, and this is the lowest that a search found in this cell."]}, "run_times": {"this_property": ["Our DFT code, r²SCAN+U single point with density of states (63 atoms, 54 k-points, 420-point k-mesh for the density of states, spin-polarised): 8.9 min on 16 vCPUs (AMD EPYC)."]}}